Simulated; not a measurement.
{"formula": "Ca2In2S5", "space_group": "P-3m1", "property": "Seebeck coefficient against doping and temperature", "of": {"carriers": "holes"}, "method": {"name": "Boltzmann equation at a constant relaxation time, on r²SCAN's bands with spin–orbit coupling and without rVV10", "program": "The DFT code and BoltzTraP2 26.3.1", "known_error": "In our only tests with gaps over 1 eV in r²SCAN, on three oxides and TiCoSb, whose gaps reach 2.2 eV, it fell short of all 14 measured coefficients, typically by a third. Our checks add no k-points between the lines that a note describes, so a value can occasionally be off by several times what they show, above all where many bands cross near an edge, as in a supercell."}, "notes": ["Each mass is that of one parabolic band with as many holes and the same conductivity or Seebeck coefficient.", "While one sign of carrier conducts, the coefficient depends on how the relaxation time changes with energy, and not on its length. The second set of values has scattering in proportion to the density of states, which in doped crystals missed measurements by more, nearly always falling short, and sometimes had the wrong sign.", "The highest power factor is sought among the dopings of 10¹⁷ to 10²¹ per cm³ that give the coefficient the carriers' own sign, and leave the Fermi level within 0.5 eV of the gap.", "Doping only moves the Fermi level in the static crystal's bands, which is crude at 10²¹ per cm³. Phonon drag and polarons are left out, and whether the crystal can be so doped or so heated isn't calculated.", "The remaining notes are on the crystal's structure and ground state.", "The gap in r²SCAN+rVV10 is typically 20 to 30% too narrow, by our tests."], "caution": "Some of these results are doubtful; see the notes after them.", "structure": {"cell": {"a": 4.014, "c": 16.074}, "sites": [["Ca", "2d", "1/3", "2/3", 0.1024], ["In", "2d", "1/3", "2/3", 0.6567], ["S", "1a", 0, 0, 0], ["S", "2d", "1/3", "2/3", 0.4081], ["S", "2d", "1/3", "2/3", 0.8041]], "relaxed_in": "r²SCAN+rVV10", "starting_structure": "a calculated one, made by putting other elements into a structure from the Materials Project or the Crystallography Open Database and relaxing it with the learned potential PET-OMat"}, "values": {"net_doping_per_cm3": [1e+18, 1e+19, 1e+20, 1e+21], "seebeck_coefficient_microvolt_per_K": {"300 K": [537, 341, 169, 35], "600 K": [634, 436, 243, 67], "900 K": [652, 480, 283, 100]}, "seebeck_coefficient_with_scattering_by_density_of_states_microvolt_per_K": {"300 K": [489, 293, 125, 26], "600 K": [594, 397, 210, 47], "900 K": [396, 442, 250, 64]}, "seebeck_coefficient_by_axis_microvolt_per_K": {"a": {"300 K": [537, 341, 169, 35], "600 K": [633, 436, 243, 67], "900 K": [654, 479, 283, 99]}, "c": {"300 K": [748, 553, 358, 83], "600 K": [798, 599, 390, 154], "900 K": [78, 642, 453, 248]}}, "conductivity_over_relaxation_time_1e18_per_ohm_m_s": {"300 K": [0.02, 0.2, 1.8, 17], "600 K": [0.018, 0.18, 1.8, 17], "900 K": [0.018, 0.17, 1.7, 15]}, "conductivity_over_relaxation_time_by_axis_1e18_per_ohm_m_s": {"a": {"300 K": [0.03, 0.29, 2.7, 26], "600 K": [0.027, 0.27, 2.7, 25], "900 K": [0.026, 0.26, 2.6, 23]}, "c": {"300 K": [1.6e-05, 0.00016, 0.0024, 0.19], "600 K": [6.7e-05, 0.00069, 0.0081, 0.23], "900 K": [0.00025, 0.0014, 0.015, 0.29]}}, "undoped_seebeck_coefficient_microvolt_per_K": {"600 K": -670, "900 K": -446}, "undoped_seebeck_coefficient_with_scattering_by_density_of_states_microvolt_per_K": {"600 K": -933, "900 K": -632}, "undoped_seebeck_coefficient_by_axis_microvolt_per_K": {"a": {"600 K": -620, "900 K": -421}, "c": {"600 K": -981, "900 K": -650}}, "undoped_conductivity_over_relaxation_time_1e18_per_ohm_m_s": {"600 K": 9.6e-05, "900 K": 0.006}, "undoped_conductivity_over_relaxation_time_by_axis_1e18_per_ohm_m_s": {"a": {"600 K": 0.00012, "900 K": 0.008}, "c": {"600 K": 4e-05, "900 K": 0.002}}, "undoped_carriers_of_each_sign_per_cm3": {"600 K": 830000000000000.0, "900 K": 5.6e+16}, "fermi_level_below_the_valence_band_top_eV": {"300 K": [-0.1, -0.04, 0.03, 0.23], "600 K": [-0.26, -0.14, -0.01, 0.23], "900 K": [-0.43, -0.25, -0.07, 0.21]}, "conductivity_mass_in_electron_masses": {"300 K": [1.4, 1.4, 1.6, 1.6], "600 K": [1.6, 1.6, 1.6, 1.7], "900 K": [1.6, 1.6, 1.6, 1.8]}, "seebeck_mass_in_electron_masses": {"300 K": [1.4, 1.4, 1.6, 1.2], "600 K": [1.5, 1.5, 1.5, 1.1], "900 K": [1.4, 1.4, 1.4, 1.2]}, "highest_power_factor_over_relaxation_time_1e10_W_per_m_K2_s": {"300 K": 5.8, "600 K": 13, "900 K": 19}, "doping_at_that_power_factor_per_cm3": {"300 K": 2e+20, "600 K": 3e+20, "900 K": 4e+20}, "seebeck_coefficient_at_that_power_factor_microvolt_per_K": {"300 K": 120, "600 K": 157, "900 K": 169}, "gap_of_these_bands_eV": 1.11}, "ground_state": {"method": "r²SCAN+rVV10", "program": "dft", "energy_above_hull_meV_per_atom": 40, "magnetic_order": "none"}, "notes_on_the_results": {"notes": ["The undoped crystal's own electrons and holes change the coefficient by 10 μV/K or more up to 10¹⁸ per cm³ at 900 K, and the second set's often at heavier doping and lower temperature too. Those values hang on the gap, and on giving electrons and holes the same relaxation time. r²SCAN usually makes a gap too narrow. HSE06 gives these bands a gap of 1.64 eV.", "The bands have a gap of 1.11 eV, against a gap of 1.14 eV without spin–orbit coupling.", "The sums count the calculated bands' states within 1.2 eV of the band edges, with BoltzTraP2's limit on the Fermi function's argument (fd._FD_XMAX) set to 60. For the second set, our script finds the mean squared velocity at each energy in bins of 0.005 meV, on up to eight randomly shifted k-meshes.", "BoltzTraP2 interpolated the bands from 415 k-points that symmetry leaves distinct, and misses further points near the edges by about 1 meV. The crystal's lattice planes lie up to 16.1 Å apart, so each k-point near a band edge was put on a line of 16 across the zone, at right angles to those planes. As a check, the sums were repeated with lines of half as many, and with a Fourier series that is smoother from one line to the next, each time with other random shifts. That changes the given tables of Seebeck coefficients and conductivities by 5% or less, with a coefficient's size taken as at least 86 μV/K and at most 500.", "The undoped values hang on the gap, and the coefficient above all on the assumption that electrons and holes have the same relaxation time. At 600 and 900 K they hold only for a perfect crystal, since a real one's defects can outnumber so few carriers. At 300 K so few carriers cross the gap that they aren't given.", "The values without an axis are for grains of all orientations side by side. It can conduct under 5% as well along c as it does at best, so the coefficient there is of little use, and a few carriers of the other sign can set it."]}, "run_times": {"this_property": ["r²SCAN single point, 2 runs (9 atoms): 8 s (72 k-points) and 8 s (225 k-points) on 4 vCPUs (AMD EPYC).", "r²SCAN single point with band energies, 2 runs (9 atoms, 72 k-points): 7 s (bands at 4 k-points) and 17 s (bands at 59 k-points) on 4 vCPUs (AMD EPYC).", "r²SCAN+SOC single point with band energies, 3 runs (9 atoms, 72 k-points): from 9 s (bands at 21 k-points) to 13 s (bands at 32 k-points) on 16 vCPUs (Intel Xeon), summing to 33 s.", "r²SCAN+SOC single point with band energies, 2 runs (9 atoms, 72 k-points): 2.0 min (bands at 181 k-points) and 2.0 min (bands at 180 k-points) on 4 vCPUs (Intel Xeon).", "BoltzTraP2, band interpolation and Boltzmann transport, 3 runs (9 atoms, 9 bands): from 14 s (215 irreducible k-points) to 25 s (415 irreducible k-points) on 4 vCPUs (AMD EPYC), summing to 64 s.", "Together these used 32 vCPU-minutes."]}}